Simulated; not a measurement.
{"formula": "La2Ir3AlSi4", "space_group": "P-4m2", "property": "orbital make-up of the electronic states", "method": {"name": "r²SCAN, with Löwdin's projections of the states", "program": "our DFT code", "known_error": "In our tests on 61 crystals, our DFT code and VASP agreed within 0.05 eV on a centre and 1 point on a share nine times in ten, but another choice of orbitals often changes a share by 10 to 60% of itself, and typically moves a centre by 0.1 eV, or by 0.3 for an early metal's d and 0.7 for a metal's p."}, "notes": ["Our DFT code projects the states on free atoms' orbitals, made orthogonal by Löwdin's method, and our own script averages over energy, so counts and shares are approximate.", "A shell's centre is the mean energy of the middle 80% of its filled states, over all its element's atoms, and its marks are the means around their 10% and 90% points. Its count includes its share of the bonds, so a formally empty shell has one too.", "Energies are from the Fermi level, and states are counted down to −12 eV, or −17 for La 5d, Al 3p and Si 3p. A shell may have gaps between its marks, so its centre is a mean and needn't be a level. Weight in a distant band can pull a mark far out, and the centre too.", "Densities of states are of both spins, and are converged to about 5%, except beside narrow peaks and in dips. Those at the Fermi level are averaged over about 0.1 eV, so beside a steep edge they take in its tail.", "The rest of the states lies in shells that aren't named, such as most elements' outer s, or in no orbital, as between the atoms. Most metals' empty p shells aren't projected on, so their neighbours' counts and shares take in part of that weight.", "The d shell of La is wide enough to take in part of the neighbours' states, so its weight in the filled states and at the Fermi level can be too high.", "The f shell of La is empty in the free atom, so its count is mixed in from other states, and its weight in the filled states and at the Fermi level depends much on the projection.", "These states are calculated without spin–orbit coupling, which would split Ir 5d."], "structure": {"cell": {"a": 4.198, "c": 10.21}, "sites": [["La", "2g", 0, 0.5, 0.2578], ["Ir", "1a", 0, 0, 0], ["Ir", "2g", 0, 0.5, 0.6203], ["Al", "1b", 0.5, 0.5, 0], ["Si", "1c", 0.5, 0.5, 0.5], ["Si", "1d", 0, 0, 0.5], ["Si", "2g", 0, 0.5, 0.859]], "relaxed_in": "r²SCAN", "starting_structure": "a calculated one from the Alexandria database"}, "values": {"filled_shells": {"La 5d": {"electrons_per_atom": 2.3, "centre_eV": -2.83, "lower_mark_eV": -8.0, "upper_mark_eV": -0.3}, "La 4f": {"electrons_per_atom": 0.2, "centre_eV": -1.97, "lower_mark_eV": -5.4, "upper_mark_eV": -0.2}, "Ir 5d": {"electrons_per_atom": 8.1, "centre_eV": -3.02, "lower_mark_eV": -5.4, "upper_mark_eV": -1.0}, "Al 3p": {"electrons_per_atom": 2.2, "centre_eV": -4.42, "lower_mark_eV": -9.9, "upper_mark_eV": -0.9}, "Si 3p": {"electrons_per_atom": 2.8, "centre_eV": -3.76, "lower_mark_eV": -7.5, "upper_mark_eV": -0.6}}, "states_at_the_fermi_level_per_eV_per_atom": 0.55, "mean_states_per_eV_per_atom_in_ranges_from_the_fermi_level": {"−1.5 to 0 eV": 0.62, "−0.3 to 0 eV": 0.65, "0 to 0.3 eV": 0.45, "0 to 1.5 eV": 0.34}, "shares_at_the_fermi_level_percent": {"Ir 5d": 30, "Si 3p": 27, "La 5d": 24, "Al 3p": 5, "La 4f": 4, "the rest": 11}, "states_at_the_fermi_level_per_eV_per_atom_of_its_element": {"La 5d": 0.66, "La 4f": 0.11, "Ir 5d": 0.55, "Al 3p": 0.25, "Si 3p": 0.37}}, "ground_state": {"method": "r²SCAN", "program": "our DFT code", "energy_above_hull_meV_per_atom": 59, "magnetic_order": "none"}, "notes_on_the_results": {"notes": ["Within 1.5 eV of the Fermi level the density of states, per eV and atom and averaged over about 0.1 eV, is highest (0.72) at −0.30 eV. Within 1.5 eV of the Fermi level it is lowest (0.26) at +1.00 eV."]}, "run_times": {"this_property": ["Our DFT code, r²SCAN single point with density of states (10 atoms, 324 k-points, 1,792-point k-mesh for the density of states): 25 s on 16 vCPUs (AMD EPYC)."]}}